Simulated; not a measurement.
{"formula": "Sr4(CN2)N2", "space_group": "Pnma", "property": "surface energy and band edges", "of": {"face": "(1 0 0)", "termination": "Sr, with N at 1.32 Å, N at 1.84 Å and Sr at 2.55 Å beneath it as cut"}, "method": {"name": "r²SCAN on a slab, with HSE06 for the band edges that are marked so", "program": "dft", "known_error": "In our tests on ten faces, ionisation energies were on average 0.4 eV off in HSE06 and 0.8 in r²SCAN, and up to 1.1 and 1.7 too low (MgO), and seven faces' affinities 0.3 and 0.4 eV off on average, and up to 0.9 and 1.2; the surface energy is untested."}, "notes": ["The band edges are the crystal's own, and leave out the face's states in the gap.", "The cut isn't flat, but goes round some atoms.", "The cut breaks 18.2 Sr–N (2.60 to 2.85 Å) bonds per nm², for the two new faces together.", "The slab is bare and stoichiometric. A learned potential (PET-OMat) chose its cut and starting positions, from which r²SCAN relaxed it, with its middle held. A reconstruction may have been missed.", "The remaining notes are on the crystal's structure and ground state.", "The gap in r²SCAN is typically 20 to 30% too narrow, by our tests."], "caution": "Some of these results are doubtful; see the notes after them.", "structure": {"cell": {"a": 12.27, "b": 3.815, "c": 14.417}, "sites": [["Sr", "4c", 0.0946, 0.25, 0.185], ["Sr", "4c", 0.1591, 0.25, 0.7607], ["Sr", "4c", 0.3752, 0.25, 0.4674], ["Sr", "4c", 0.3866, 0.25, 0.9028], ["C", "4c", 0.3515, 0.25, 0.097], ["N", "4c", 0.013, 0.25, 0.8795], ["N", "4c", 0.2204, 0.25, 0.3302], ["N", "4c", 0.2598, 0.25, 0.0622], ["N", "4c", 0.4448, 0.25, 0.1298]], "relaxed_in": "r²SCAN", "starting_structure": "a measured one from the Crystallography Open Database", "slab": {"atoms": 72, "thickness_A": 24.5, "surface_cell": {"a": 3.82, "b": 14.42, "gamma": 90.0}}}, "values": {"surface_energy_J_per_m2": 0.74, "ionisation_energy_eV": 1.67, "electron_affinity_eV": 0.14, "ionisation_energy_hse06_eV": 1.96, "electron_affinity_hse06_eV": -0.18, "gap_at_face_eV": 0.42, "empty_surface_states_below_conduction_bottom_eV": 1.11, "tensile_surface_stress_averaged_over_directions_N_per_m": 0.4, "outer_atoms_move_out_from_slab_middle_A": {"Sr": -0.39}}, "ground_state": {"method": "r²SCAN", "program": "dft", "energy_above_hull_meV_per_atom": 0, "magnetic_order": "none"}, "notes_on_the_results": {"notes": ["The ionisation energy lies outside the usual range, so it may be wrong.", "The lowest of the face's empty states lies only 1.25 eV under the vacuum level, and so may reach well outside the face."]}, "run_times": {"this_property": ["The learned potential PET-OMat, first guess at the structure, which DFT may not use (36 atoms): 10 s on 4 vCPUs (AMD EPYC).", "The learned potential PET-OMat, screening and relaxations of candidate slabs, 4 runs: from 2.3 min (at most 128 atoms, 1 face) to 16 min (at most 128 atoms, 13 faces) on 16 vCPUs (AMD EPYC), summing to 28 min.", "r²SCAN relaxation in a fixed cell, 7 runs (cell with vacuum): from 33 s (36 atoms, 10 k-points, 7 steps) to 3.5 min (108 atoms, 12 k-points, 9 steps) on 16 vCPUs (AMD EPYC), summing to 8.9 min.", "r²SCAN single point, 11 runs: from 13 s (36 atoms, 10 k-points, cell with vacuum) to 2.8 min (72 atoms, 75 k-points, cell with vacuum) on 16 vCPUs (AMD EPYC), summing to 10 min.", "r²SCAN single point (36 atoms, 12 k-points, cell with vacuum): 47 s on 4 vCPUs (AMD EPYC).", "r²SCAN single point with band energies, 3 runs (cell with vacuum): from 68 s (72 atoms, 16 k-points, bands at 21 k-points) to 4.1 min (72 atoms, 75 k-points, bands at 21 k-points) on 16 vCPUs (AMD EPYC), summing to 7.9 min.", "r²SCAN single point with band energies (36 atoms, 12 k-points, bands at 1 k-point): 20 s on 4 vCPUs (AMD EPYC).", "HSE06 single point (36 atoms, 12 k-points): 34 s on 32 vCPUs (AMD EPYC).", "HSE06 single point, 3 runs (cell with vacuum): from 86 s (36 atoms, 10 k-points) to 2.5 min (72 atoms, 5 k-points) on 16 vCPUs (AMD EPYC), summing to 5.8 min.", "Together these used 16 vCPU-hours.", "These runs were for 3 cuts of its faces together."]}}